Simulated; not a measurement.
{"property": "adsorption energy", "adsorbate": "H2O", "adsorbate_name": "water", "adsorbate_formula": "H2O", "surface": "bare Au(111)", "series": ["Adsorption of the hydrides of C, N, O and F on bare Au(111), changing the element", "Adsorption of water and the alcohols, ROH, on bare Au(111), changing the group R", "Adsorption of OHx on bare Au(111), changing the number of H", "Adsorption of oxidants on bare Au(111), changing the oxidant", "Adsorption of H2O on the close-packed faces of bare metals, changing the metal"], "definition": "The energy of the slab with one adsorbate, less those of the relaxed clean slab and the free adsorbate, so that a negative one means binding. It has no zero-point, thermal or spin–orbit term.", "method": "Plane-wave PAW DFT, with a dipole correction and Gaussian smearing of 0.2 eV, extrapolated to none. r²SCAN+rVV10 relaxed the slabs at a cutoff of 570 eV with a shifted 2×2 mesh, and their energies are single points with a shifted 4×4 mesh. rev-vdW-DF2 and vdW-DF2 each relaxed the lowest structure and its references again, with no search of its own (so a looser form may be lower in it) and with the slab scaled to its own lattice, at 510 eV (570 for vdW-DF2). The free adsorbate is in a box, at Γ with 0.01 eV of smearing. The DFT code's cutoffs are the middle of a smooth edge, and its single points have its search for lower electronic states. The slab's runs have no spin.", "slab": "The slab was cut from the bulk crystal, with 4 atomic layers. The lowest 2 are held at the bulk's places. Its cell has 64 Au, and one adsorbate on one side, which is 0.86 per nm².", "search": "The learned potential PET-MAD with D3 and another learned potential proposed poses from 208 starts and 24 further moves. DFT took a few steps in 10 trials, and went on to relax 4. The search was for the whole molecule, and didn't look for its reactions, whose products may lie much lower. Starts were put in contact, so a barrier may lie between the gas and a structure here.", "known_errors": "Against 16 measured energies of NH₃ and small organic molecules on Cu, Ag, Au and Pt, r²SCAN+rVV10 failed our check. It missed them by 0.22 eV on average (31% of their mean), always binding too strongly, and changes between like cases by 0.22 eV (42%). The other methods' errors in the energies were 11% in rev-vdW-DF2, 34% in vdW-DF2 and 55% in RPBE (4 cases). Against the RPA on its own structures, on Cu, Ru, Mo and TiN, r²SCAN+rVV10 bound molecules more strongly by 0.42 eV on average (44%, in 38 cases), and atoms and radicals by 0.45 eV (12%, in 17). rev-vdW-DF2 did so by 21% and 13%. In 70 random cases, two searches that were at least as thorough as this one differed by over 0.05 eV in five (by up to 1.2 eV, or about 50%), and in a sixth only one of them found a minimum with the molecule whole. So a lower structure is missed in a few per cent or more. In 25 cases, 1.3 to 2 times the area moved the energy by 0.02 eV on average (1%), and 0.19 at most. On ten metallic faces two more held layers moved CO's and O's energies by 0.06 eV on average (2%), and by 0.13 at most.", "notes": ["The slab lacks the real face's herringbone reconstruction."], "adsorption_energy_eV": {"r²SCAN+rVV10": -0.33, "rev-vdW-DF2": -0.24, "vdW-DF2": -0.2}, "agreement": "The 3 functionals agree on the sign. They span 0.13 eV, or 39% of r²SCAN+rVV10's value.", "in_r²SCAN+rVV10": {"geometry": {"about": "A bond here is a distance within 0.4 Å of the sum of two covalent radii, or 0.3 Å with H, and a partial one within about 0.7 Å.", "binding": "Its O is near enough to the surface's Au for a long or partial bond.", "bonds_to_the_surface": {"adsorbate O (which had bonds to 2 H) to surface Au": {"ang": [2.64], "bond_index_ICOBI": [0.08]}}, "height_of_its_lowest_O_over_the_outermost_Au_ang": 2.62, "its_most_changed_bonds_free_and_adsorbed_ang": {"O–H": [[0.96, 0.965], [0.96, 0.965]]}, "angles_free_and_adsorbed_deg": {"at its bonded O": [[104.4], [104.3]]}, "largest_move_in_the_slab_but_for_H_ang": {"Au": 0.02}, "shortest_distance_to_its_periodic_images_ang": 10.07}, "parts_of_the_energy_eV": {"straining_the_slab": 0.0, "straining_the_adsorbate": 0.0, "joining_the_two_in_those_shapes": -0.33}, "rVV10's_term_within_the_whole_eV": -0.13, "bader_charges_e": {"net_on_the_adsorbate's_atoms": 0.04, "at_its_closest_bonds_before_and_after": {"adsorbate O (which had bonds to 2 H)": [-1.14, -1.13], "surface Au": [-0.03, 0.06]}}, "dipole_of_the_free_adsorbate_debye": 1.84, "work_function_clean_and_covered_eV": [5.26, 5.02], "d_band_centre_of_the_clean_site_from_the_fermi_level_eV": {"Au": -3.66}, "vibrations": {"about": "Harmonic and unscaled. The slab is fixed. Modes against the surface are rough, and those under 100 cm⁻¹ aren't listed.", "free_per_cm": [3914, 3808, 1639], "adsorbed_per_cm": [3832, 3731, 1617, 370, 349, 135], "change_of_zero_point_energy_on_adsorption_eV": 0.05}, "structure": {"about": "In Å, from the slab's nearest atom, with z along the outward normal.", "cell_ang": [[11.597, 0.0, 0.0], [-5.799, 10.044, 0.0], [0.0, 0.0, 24.0]], "adsorbate": ["O 0.02 -0.32 2.62", "H -0.73 -0.93 2.67", "H 0.79 -0.90 2.66"], "nearest_atoms_of_the_slab": ["Au 0.00 0.00 0.00", "Au 1.46 -2.54 -0.01", "Au -1.45 -2.54 -0.01", "Au 2.92 -0.02 0.00", "Au -2.91 -0.02 0.00", "Au 1.46 2.51 -0.01", "Au -1.45 2.51 0.00", "Au 4.35 -2.53 0.01", "Au -4.35 -2.53 0.00", "Au 0.00 -5.04 0.00"]}}, "as_the_other_functionals_relaxed_it": {"rev-vdW-DF2": {"lattice_longer_by_percent": 0.8, "distance_from_its_O_to_Au_ang": 2.7}, "vdW-DF2": {"lattice_longer_by_percent": 6.2, "binding": "No atom of it is within bonding distance of the surface, and it has no ordinary hydrogen bond.", "distance_from_its_O_to_Au_ang": 2.87}}, "orbital_levels_from_the_vacuum_eV": {"about": "An empty level within 1.2 eV of the vacuum is left out.", "r²SCAN+rVV10": {"free_adsorbate": {"highest_filled": -7.59}}}, "runs_below": "They are those on the slab with its adsorbate, and any that ran out of memory. The references' had like inputs, and are left out with their warnings. The first steps were stopped after six on purpose, which the DFT code can call a failure.", "run_times": ["relaxations with a learned potential, and not DFT (67 atoms): 12 s on one shared H100.", "search for poses with the learned potential PET-MAD-S 1.6.0 and D3 (67 atoms): 568 s on 16 vCPUs (AMD EPYC).", "r²SCAN+rVV10 first steps from several poses in the DFT code, 3 runs (67 atoms): 575 to 1,524 s each on 8 vCPUs (AMD EPYC, Intel Xeon).", "r²SCAN+rVV10 relaxation, 4 runs (67 atoms): 277 to 436 s each on 8 vCPUs (AMD EPYC, Intel Xeon).", "r²SCAN+rVV10 forces at displaced structures, for vibrations, in the DFT code (67 atoms): 1,601 s on 8 vCPUs (AMD EPYC).", "r²SCAN+rVV10 single point, 2 runs (67 atoms): 446 to 815 s each on 16 vCPUs (AMD EPYC).", "rev-vdW-DF2 relaxation (67 atoms): 244 s on 8 vCPUs (AMD EPYC).", "rev-vdW-DF2 single point (67 atoms): 82 s on 16 vCPUs (AMD EPYC).", "vdW-DF2 relaxation (67 atoms): 483 s on 8 vCPUs (AMD EPYC).", "vdW-DF2 single point (67 atoms): 117 s on 16 vCPUs (AMD EPYC)."]}